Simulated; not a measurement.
{"formula": "RbPbBr3", "space_group": "Cmcm", "property": "electric field gradients and quadrupole couplings", "method": {"name": "r²SCAN+rVV10", "program": "dft", "known_error": "In our tests on 74 crystals, 83 quadrupole couplings of various elements lay typically 10% from the measured ones, and within 25% four times in five, though small ones can be far off."}, "notes": ["The gradients are for atoms at rest. Vzz is the tensor's principal value of largest size. A coupling is the size of eQVzz/h, for the isotope's tabulated quadrupole moment Q (Stone, IAEA, INDC(NDS)-0833, 2021). A site's number counts its element's sites in the structure's order.", "Spin–orbit coupling is left out, which can move the gradients at and beside Pb. In our tests it moved some heavy elements' by next to nothing, and Bi's in Bi₂Se₃ by over half.", "We haven't compared a gradient at Pb with measurement, so the known error doesn't cover it.", "The remaining notes are on the crystal's structure and ground state.", "Without spin–orbit coupling, the gap in r²SCAN+rVV10 of a halide of Tl or Pb is typically about 10% too narrow.", "With spin–orbit coupling a gap in r²SCAN+rVV10 is usually too narrow, so it needn't be nearer the real one than the gap without."], "caution": "Some of these results are doubtful; see the notes after them.", "values": {"sites": {"Rb": {"Vzz_1e21_V_per_m2": 0.26, "asymmetry": 0.16, "isotope": "87Rb", "quadrupole_coupling_size_MHz": 0.852, "highest_NQR_line_MHz": 0.428}, "Pb": {"Vzz_1e21_V_per_m2": 3.97, "asymmetry": 0.94}, "Br1": {"Vzz_1e21_V_per_m2": 16.8, "asymmetry": 0.55, "Vzz_axis": "along c", "isotope": "79Br", "quadrupole_coupling_size_MHz": 126, "highest_NQR_line_MHz": 65.9}, "Br2": {"Vzz_1e21_V_per_m2": -11.3, "asymmetry": 0.23, "Vzz_axis": "at 86° to its shortest bond (to Pb)", "isotope": "79Br", "quadrupole_coupling_size_MHz": 84.7, "highest_NQR_line_MHz": 42.7}}}, "structure": {"cell": {"a": 4.418, "b": 14.231, "c": 11.259}, "sites": [["Rb", "4c", 0, 0.25, 0.25], ["Pb", "4a", 0, 0, 0], ["Br", "4c", 0, 0.9318, 0.25], ["Br", "8f", 0, 0.3583, 0.5514]], "relaxed_in": "r²SCAN+rVV10", "starting_structure": "a calculated one from the Materials Project"}, "ground_state": {"method": "r²SCAN+rVV10", "program": "dft", "energy_above_hull_meV_per_atom": 8, "magnetic_order": "none"}, "notes_on_the_results": {"notes": ["By Löwdin's projections, Br1's p orbital along the axis of Vzz holds 1.70 electrons, and the two across it 1.91 each on average; Br2's p orbital along the axis of Vzz holds 1.94 electrons, and the two across it 1.80 each on average. These counts move charge from anions to cations, so they compare only between sites with like neighbours, and to about 0.03 electron. In our tests such counts followed large changes of a gradient, but not always those of about 10%.", "Where the asymmetry is near 1, Vzz's sign and axis say little."]}, "run_times": {"this_property": ["r²SCAN+rVV10 single point with electric field gradients (10 atoms, 120 k-points): 26 s on 4 vCPUs (Intel Xeon).", "r²SCAN+rVV10 single point (10 atoms, 120 k-points): 30 s on 4 vCPUs (Intel Xeon).", "Together these used 3.7 vCPU-minutes."]}}